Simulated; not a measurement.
{"reaction": "[MoO(OH)₃(H₂O)] + C₂H₅NO₂ ⇌ [MoO(C₂H₄NO₂)(OH)₂(H₂O)] + H₂O", "what": "Exchange of hydroxide, oxide or water for C₂H₅NO₂, to give Mo(V) with 1 × glycinate, at a net charge of 0", "ligand": {"name": "glycinate", "as_a_neutral_molecule": "C₂H₅NO₂", "SMILES_without_its_movable_protons,_and_with_its_donors_numbered": "[NH2:1]CC([O-:2])=[O:3]"}, "about": "An equilibrium in water at 25 °C and infinite dilution, of the sort that decides what wet etches, cleans and polishes dissolve and keep in solution. A complex here has one central atom, and is given in its lowest form found, with whatever number of bound waters that has. Ions and ligands are crossed to fill series, so many of these species would really precipitate, polymerise or react further, or form too slowly to be seen, and none of that is considered.", "series": ["Exchange of hydroxide, oxide or water for C₂H₅NO₂, to give M(V) with 1 × glycinate, at a net charge of 0", "Exchange of hydroxide, oxide or water for L, with a charge of 0, to give Mo(V) with 1 × L, at a net charge of 0", "Exchange of hydroxide, oxide or water for C₂H₅NO₂, to give Mo(V) with n × glycinate, at a net charge of 0", "Exchange of hydroxide, oxide or water for C₂H₅NO₂, to give Mo(V) with 1 × glycinate, at a net charge of q"], "method": {"solvent": "There are two models of the water, both inside a continuum. The fuller one gives each solute 12 explicit outer waters, beyond any that are bound to its centre. The other has no outer waters. The continuum has no hydrogen bonds, and hydrates small or highly charged ions too weakly, so without outer waters a reaction that neutralises charge is often too favourable by many powers of ten.", "structures": "The learned potential OrbMol-v2, with a cheap continuum and corrections from DFT, searched the number of bound waters, the donors, the protons' places, the shape and the conformation. The lowest forms were then relaxed in B3LYP-D4 by PySCF, in C-PCM water with SMD's radii, with def2-SVP on H to F, def2-TZVP on heavier atoms (less the main groups' f functions), and diffuse functions on N, chalcogens and halogens. They were ranked by their free energy in ωB97M-V, the main method, less 8 kJ/mol for each bound water, which is our estimate of its gain from outer waters. The lowest was given outer waters, as were any close second and any likely form with one or two more bound waters, which may last only among outer ones. The lowest of those was then taken, by that method and the potential's vibrations, or by DFT's own where those were in doubt. It's used in every method. The model with no outer waters uses the form from which that cluster was begun, which needn't be its own lowest. Except under its clusters, a species is described below as it is with no outer waters.", "outer_waters": "The learned potential searched about 250 arrangements of the outer waters on that form, and B3LYP-D4 relaxed the whole of the likeliest cluster in which the solute keeps its protons and ligands. Its vibrations are from one-sided differences of DFT's forces, less the potential's estimate of their anharmonic error. A solute X has the chemical potential of X(H₂O)₁₂, less that of (H₂O)₁₂ at a twelfth of the liquid's concentration. One minimum so stands for the liquid's many arrangements. Bound waters may come off as it relaxes, which leaves more than 12 outer ones, and those further ones are subtracted at water's own chemical potential. The solute's conformation isn't searched again among the waters, so it may keep an inner hydrogen bond that they would really open. A free ligand, or an ion with only water's ligands, usually has the mean of two or three independent searches. Any CCSD(T) value with outer waters is ωB97M-V's, plus what CCSD(T) changes in the reaction without them, in which each proton is for this counted as H₃O⁺ less H₂O. There is none if a species has another form among the waters.", "free_energies": "All methods share the terms for nuclear motion: a rigid rotor with B3LYP-D4's unscaled harmonic vibrations, from differences of its forces, with Grimme's free-rotor entropy for modes under about 100 cm⁻¹. Small imaginary wavenumbers, which waters' nearly free turns often give, count as real. The terms include the spin's multiplicity and the symmetry number, which for a complex and its clusters is that of its donors on the nearest ideal polyhedron, halved if it's chiral and its ligand isn't. A linear complex has the whole molecule's, if that is larger. Other forms, conformers and orbital degeneracy aren't counted. Solutes are at 1 mol/L, and water is the pure liquid.", "stand_ins": "So it searched again, with a closed-shell element standing in for the centre, for the outer waters of [MoO(OH)₃(H₂O)], and for the outer waters of [MoO(C₂H₄NO₂)(OH)₂(H₂O)]. DFT relaxed both results with the real element, and the second was taken if it was clearly lower or a new form.", "energies": "Final energies are single points by PySCF, in the def2-TZVPD basis with density fitting, in SMD's continuum of water at 25 °C, with SMD18's radii for Br and I and at least 2 Å for each metal. Elements past Kr have def2's scalar-relativistic core potentials, and there is no other relativity, no spin–orbit coupling and no counterpoise correction. The second continuum is C-PCM, with 1.2 times the van der Waals radii (1.32 Å for H, and at least 2.4 Å for metals) and no surface tensions. The values in a vacuum are on the same structures. There most ions with two or more negative charges don't bind their last electrons, which only the basis holds in. Open shells are unrestricted. Several fillings of the centre's open shell were tried where its levels lie close.", "water": "With outer waters, a water molecule's chemical potential is the step from (H₂O)₁₂ to (H₂O)₁₃, by the means of about 16 searches of each. Without them, it's that of one molecule in the continuum, at 55.34 mol/L.", "properties": "Charges, spins and Wiberg's bond orders are of ωB97M-V's orbitals in SMD, in intrinsic atomic orbitals that are built on the free atoms' Hartree–Fock orbitals. The frontier levels are that calculation's too, where the lowest empty one is often a diffuse state, and the dipole is about the centre of mass.", "tests": "Of 464 species that were searched again with twice the starts, 13 came out over 14 kJ/mol lower with outer waters, which is 2.5 powers of ten in a constant, and 13 as much higher. The largest fall was 25 kJ/mol. Of 925 searches of outer waters on ions that had several, 1 ended over 25 kJ/mol above their middle one, or the lower of two. Such a stray is left out, but wouldn't be noticed in a complex with a ligand, which nearly always has only one. In 189 reactions with no outer waters, ωB97M-V/def2-QZVPPD was 2.9 kJ/mol from the main method on average (4.2% of their free energies' mean size). In 189 reactions with no outer waters, ωB97M-V by Psi4 was 0.9 kJ/mol from the main method on average (1.3% of their free energies' mean size).", "runs": "The runs below include those on rival forms, whose warnings needn't apply to the forms that are used."}, "results": [{"model": "with 12 outer waters", "equation": "[MoO(OH)₃(H₂O)] + C₂H₅NO₂ ⇌ [MoO(C₂H₄NO₂)(OH)₂(H₂O)] + H₂O", "known_error": "We found too few measured constants of this sort to check it. As a rough guide, this is the check of our binding constants. Against 553 binding constants that were measured, or follow from measured constants, ωB97M-V's values with 12 outer waters were 2.5 powers of ten off on average (50% of their mean size), with a mean error of +1.8.", "scatter": "Independent searches of one solute's outer waters scatter by about 6 kJ/mol, which here is a standard deviation of about 1.4 in the value.", "log₁₀ K of exchange": {"ωB97M-V": 1.7, "PBE0-D3(BJ)": 0.2, "r²SCAN-D4": -0.5}, "agreement": "The 3 methods differ in sign, and span 2.2, or 129% of ωB97M-V's value. They share the structures and the model of the water, whose errors aren't in that spread."}, {"model": "with no outer waters", "equation": "[MoO(OH)₃(H₂O)] + C₂H₅NO₂ ⇌ [MoO(C₂H₄NO₂)(OH)₂(H₂O)] + H₂O", "known_error": "We found too few measured constants of this sort to check it. As a rough guide, this is the check of our binding constants. Against 553 binding constants that were measured, or follow from measured constants, ωB97M-V's values with no outer waters were 9.3 powers of ten off on average (185% of their mean size), with a mean error of +9.3.", "log₁₀ K of exchange": {"ωB97M-V": 3.4, "PBE0-D3(BJ)": 3.0, "r²SCAN-D4": 2.6, "LC-ωPBE-D3(BJ)": 3.8}, "agreement": "The 4 methods agree in sign, and span 1.2, or 35% of ωB97M-V's value. They share the structures and the model of the water, whose errors aren't in that spread.", "in_another_continuum": {"ωB97M-V in C-PCM": 6.3}}], "free_energy's_parts_kJ_per_mol": {"ωB97M-V energy in a vacuum": -129.3, "ωB97M-V SMD solvation": 92.2, "B3LYP-D4 nuclear motion, with spin and symmetry": 17.7, "total with no outer waters": -19.4, "ωB97M-V change to the model with outer waters": 9.8, "total with 12 outer waters": -9.7}, "species": [{"species": "[MoO(OH)₃(H₂O)]", "spin": "doublet", "spins_tried": ["doublet"], "ωB97M-V_⟨S²⟩": 0.755, "coordination_number": 5, "shape": "distorted trigonal bipyramidal", "opposite_each_other": ["H₂O and OH"], "bonds_to_the_centre": [{"donor": "O", "B3LYP-D4_lengths_Å": [1.694], "ωB97M-V_bond_orders": [1.79]}, {"donor": "OH", "B3LYP-D4_lengths_Å": [1.934, 1.94, 1.941], "ωB97M-V_bond_orders": [0.76, 0.72, 0.72]}, {"donor": "H₂O", "B3LYP-D4_lengths_Å": [2.186], "ωB97M-V_bond_orders": [0.29]}], "ωB97M-V_charges_e": {"Mo": 1.84, "OH, on average": -0.47, "O": -0.63, "H₂O": 0.2}, "ωB97M-V_spin_on_the_centre": 0.99, "most_positive_proton": {"on": "O", "ωB97M-V_charge_e": 0.447, "B3LYP-D4_bond_length_Å": 0.973}, "ωB97M-V_levels_eV": {"highest filled": -9.042, "lowest empty": 0.038}, "ωB97M-V_dipole_D": 5.9, "ωB97M-V_SMD_solvation_energy_kJ_per_mol": -112.2, "B3LYP-D4_zero_point_energy_kJ_per_mol": 178.0, "symmetry_number": 1, "searched": {"relaxations by the learned potential": 264, "constitutions ranked by DFT": 15, "forms that DFT began to relax": 6}, "other_forms": [{"form": "[MoO(OH)₃(H₂O)₂]", "spin": "doublet", "shape": "octahedral", "donors": {"O": 1, "OH": 3, "H₂O": 2}, "free_energy_above_it_with_no_outer_waters_kJ_per_mol": {"ωB97M-V": 12.3, "PBE0-D3(BJ)": 17.5, "r²SCAN-D4": 11.6, "LC-ωPBE-D3(BJ)": 15.5}}], "forms_compared_with_outer_waters": {"about": "Each is from its own search, and as DFT left it. Their free energies are by ωB97M-V and the learned potential's vibrations, and are unsure by about 10 kJ/mol. ", "forms": [{"form": "[MoO(OH)₃(H₂O)]", "spin": "doublet", "shape": "trigonal bipyramidal", "donors": {"OH": 3, "O": 1, "H₂O": 1}, "free_energy_kJ_per_mol": 0}, {"form": "[MoO(OH)₃(H₂O)₂]", "spin": "doublet", "shape": "octahedral", "donors": {"O": 1, "OH": 3, "H₂O": 2}, "free_energy_kJ_per_mol": 7}]}, "its_clusters_with_outer_waters": [{"hydrogen_bonds_given_to_the_outer_waters": 5, "hydrogen_bonds_taken_from_them": 6, "ωB97M-V_charge_on_them_e": 0.0, "B3LYP-D4_bonds_to_the_centre_Å": {"O": [1.686], "OH": [1.956, 1.964, 1.967], "H₂O": [2.107]}, "ωB97M-V_chemical_potential_less_that_with_no_outer_waters_kJ_per_mol": -11.5}, {"hydrogen_bonds_given_to_the_outer_waters": 5, "hydrogen_bonds_taken_from_them": 5, "ωB97M-V_charge_on_them_e": 0.06, "B3LYP-D4_bonds_to_the_centre_Å": {"O": [1.688], "OH": [1.952, 1.966, 1.971], "H₂O": [2.087]}, "ωB97M-V_chemical_potential_less_that_with_no_outer_waters_kJ_per_mol": -6.6}]}, {"species": "C₂H₅NO₂", "spin": "singlet", "the_ligands'_movable_protons_are_on": {"amine N": 1}, "most_positive_proton": {"on": "N", "ωB97M-V_charge_e": 0.39, "B3LYP-D4_bond_length_Å": 1.029}, "ωB97M-V_most_negative_donor's_charge_e": -0.76, "ωB97M-V_levels_eV": {"highest filled": -9.966, "lowest empty": 1.012}, "ωB97M-V_dipole_D": 15.44, "ωB97M-V_SMD_solvation_energy_kJ_per_mol": -195.6, "B3LYP-D4_zero_point_energy_kJ_per_mol": 213.5, "symmetry_number": 1, "searched": {"relaxations by the learned potential": 264, "constitutions ranked by DFT": 4, "forms that DFT began to relax": 11}, "its_clusters_with_outer_waters": [{"hydrogen_bonds_given_to_the_outer_waters": 3, "hydrogen_bonds_taken_from_them": 3, "ωB97M-V_charge_on_them_e": -0.06, "ωB97M-V_chemical_potential_less_that_with_no_outer_waters_kJ_per_mol": -8.4}, {"hydrogen_bonds_given_to_the_outer_waters": 2, "hydrogen_bonds_taken_from_them": 3, "ωB97M-V_charge_on_them_e": -0.11, "ωB97M-V_chemical_potential_less_that_with_no_outer_waters_kJ_per_mol": -5.4}, {"hydrogen_bonds_given_to_the_outer_waters": 3, "hydrogen_bonds_taken_from_them": 5, "ωB97M-V_charge_on_them_e": -0.12, "ωB97M-V_chemical_potential_less_that_with_no_outer_waters_kJ_per_mol": -6.4}]}, {"species": "[MoO(C₂H₄NO₂)(OH)₂(H₂O)]", "spin": "doublet", "spins_tried": ["doublet"], "ωB97M-V_⟨S²⟩": 0.756, "coordination_number": 6, "shape": "distorted octahedral", "opposite_each_other": ["H₂O and OH", "O and amine N of C₂H₄NO₂", "OH and carboxyl O of C₂H₄NO₂"], "bonds_to_the_centre": [{"donor": "carboxyl O of C₂H₄NO₂", "B3LYP-D4_lengths_Å": [2.085], "ωB97M-V_bond_orders": [0.44]}, {"donor": "amine N of C₂H₄NO₂", "B3LYP-D4_lengths_Å": [2.377], "ωB97M-V_bond_orders": [0.24]}, {"donor": "O", "B3LYP-D4_lengths_Å": [1.698], "ωB97M-V_bond_orders": [1.83]}, {"donor": "OH", "B3LYP-D4_lengths_Å": [1.926, 1.931], "ωB97M-V_bond_orders": [0.79, 0.76]}, {"donor": "H₂O", "B3LYP-D4_lengths_Å": [2.22], "ωB97M-V_bond_orders": [0.27]}], "ωB97M-V_charges_e": {"Mo": 1.78, "C₂H₄NO₂": -0.49, "OH, on average": -0.44, "H₂O": 0.18, "O": -0.59}, "ωB97M-V_spin_on_the_centre": 0.98, "most_positive_proton": {"on": "O", "ωB97M-V_charge_e": 0.444, "B3LYP-D4_bond_length_Å": 0.973}, "ωB97M-V_levels_eV": {"highest filled": -8.921, "lowest empty": -0.081}, "ωB97M-V_dipole_D": 14.51, "ωB97M-V_SMD_solvation_energy_kJ_per_mol": -184.8, "B3LYP-D4_zero_point_energy_kJ_per_mol": 329.6, "symmetry_number": 0.5, "searched": {"relaxations by the learned potential": 176, "constitutions ranked by DFT": 26, "forms that DFT began to relax": 9}, "other_forms": [{"form": "[MoO(C₂H₄NO₂)(OH)₂]", "spin": "doublet", "shape": "square pyramidal", "donors": {"amine N of C₂H₄NO₂": 1, "carboxyl O of C₂H₄NO₂": 1, "OH": 2, "O": 1}, "free_energy_above_it_with_no_outer_waters_kJ_per_mol": {"ωB97M-V": -13.3, "PBE0-D3(BJ)": -18.6, "r²SCAN-D4": -11.0, "LC-ωPBE-D3(BJ)": -15.9}}, {"form": "[MoO(C₂H₅NO₂)(OH)₃]", "spin": "doublet", "shape": "trigonal bipyramidal", "donors": {"carboxyl O of C₂H₅NO₂": 1, "OH": 3, "O": 1}, "the_ligands'_movable_protons_are_on": {"amine N": 1}, "free_energy_above_it_with_no_outer_waters_kJ_per_mol": {"ωB97M-V": 0.6, "PBE0-D3(BJ)": -5.5, "r²SCAN-D4": -5.4, "LC-ωPBE-D3(BJ)": -0.4}}], "B3LYP-D4_harmonic_wavenumbers_cm⁻¹": "53 72 115 131 162 182 206 223 228 247 272 280 295 317 340 353 419 486 522 581 585 589 620 676 718 739 923 937 950 1006 1068 1084 1160 1317 1337 1369 1420 1577 1586 1666 3074 3133 3493 3561 3727 3745 3753 3801", "B3LYP-D4_atoms_Å": "Mo 0.000 0.000 0.000; N -0.433 0.881 2.165; C -0.827 2.294 2.093; C -1.357 2.630 0.706; O -1.966 3.681 0.493; O -1.101 1.757 -0.218; H -1.165 0.328 2.615; H 0.405 0.767 2.740; H 0.052 2.935 2.261; H -1.583 2.562 2.845; O 0.839 -1.456 0.952; O -1.882 -1.046 0.540; O -0.189 -0.467 -1.621; O 1.599 1.073 0.043; H 1.764 -1.369 1.235; H -2.677 -0.498 0.663; H -1.853 -1.662 1.292; H 2.438 0.614 0.212", "forms_compared_with_outer_waters": {"about": "Each is from its own search, and as DFT left it. Their free energies are by ωB97M-V and the learned potential's vibrations, and are unsure by about 10 kJ/mol. ", "forms": [{"form": "[MoO(C₂H₄NO₂)(OH)₂(H₂O)]", "spin": "doublet", "shape": "octahedral", "donors": {"amine N of C₂H₄NO₂": 1, "carboxyl O of C₂H₄NO₂": 1, "OH": 2, "H₂O": 1, "O": 1}, "free_energy_kJ_per_mol": 0}, {"form": "[MoO(C₂H₄NO₂)(OH)₂]", "spin": "doublet", "shape": "square pyramidal", "donors": {"amine N of C₂H₄NO₂": 1, "carboxyl O of C₂H₄NO₂": 1, "OH": 2, "O": 1}, "free_energy_kJ_per_mol": 27}]}, "its_clusters_with_outer_waters": [{"hydrogen_bonds_given_to_the_outer_waters": 4, "hydrogen_bonds_taken_from_them": 6, "ωB97M-V_charge_on_them_e": -0.01, "B3LYP-D4_bonds_to_the_centre_Å": {"carboxyl O of C₂H₄NO₂": [2.091], "amine N of C₂H₄NO₂": [2.383], "O": [1.696], "OH": [1.941, 1.951], "H₂O": [2.152]}, "ωB97M-V_chemical_potential_less_that_with_no_outer_waters_kJ_per_mol": -15.1}], "the_first_cluster's_B3LYP-D4_atoms_Å": "Mo 0.000 0.000 0.000; N 0.432 0.945 2.144; C -0.631 1.865 2.556; C -1.459 2.288 1.357; O -2.269 3.229 1.446; O -1.303 1.611 0.277; H 0.574 0.222 2.851; H 1.320 1.443 2.061; H -0.249 2.760 3.065; H -1.321 1.359 3.248; O 1.417 -1.258 0.463; O -1.242 -1.207 1.278; O -0.760 -0.555 -1.411; O 1.312 1.291 -0.618; H 2.342 -0.938 0.321; H -2.094 -0.811 1.654; H -0.748 -1.711 1.988; H 2.229 0.948 -0.674; O 3.769 0.039 -0.004; H 3.979 0.666 0.736; H 4.613 -0.256 -0.375; O 2.263 3.545 0.711; H 1.725 2.858 0.258; H 1.687 4.007 1.362; O 4.037 1.902 1.950; H 3.629 1.594 2.774; H 3.386 2.546 1.563; O 1.075 5.069 2.696; H 1.458 4.754 3.528; H 0.107 5.154 2.881; O 0.496 -2.497 2.787; H 0.701 -1.948 3.577; H 1.083 -2.157 2.076; O -4.133 3.199 -0.560; H -3.456 3.296 0.155; H -4.878 3.752 -0.282; O -1.716 -3.665 -0.205; H -1.727 -2.816 0.276; H -0.761 -3.784 -0.411; O 1.054 -3.727 -0.684; H 1.516 -4.372 -0.128; H 1.232 -2.852 -0.260; O -4.560 0.507 -0.293; H -5.505 0.317 -0.387; H -4.478 1.487 -0.419; O 0.939 -0.856 4.992; H 1.734 -0.299 4.974; H 0.212 -0.237 5.166; O -3.482 -0.161 2.096; H -4.063 -0.809 2.523; H -3.936 0.079 1.244; O -1.639 5.298 3.116; H -1.947 4.522 2.588; H -1.884 5.095 4.031"}], "run_times": ["a search by a learned potential (OrbMol-v2, with a cheap continuum), with single points by B3LYP-D4 in C-PCM water in PySCF, 4 runs (3 to 14 atoms): 18 to 127 s each on 8 vCPUs (AMD EPYC, Intel Xeon).", "relaxation of the likeliest forms by B3LYP-D4 in C-PCM water, in PySCF, 2 runs (14 to 21 atoms): 350 to 1,147 s each on 8 vCPUs (AMD EPYC).", "a search by a learned potential (OrbMol-v2, with a cheap continuum), with single points and forces by B3LYP-D4 in C-PCM water in PySCF, 2 runs (14 to 21 atoms): 196 to 1,194 s each on 8 vCPUs (AMD EPYC).", "relaxation of the likeliest forms by B3LYP-D4 in C-PCM water, in PySCF, 3 runs (3 to 10 atoms): 17 to 198 s each on 4 vCPUs (AMD EPYC).", "vibrations by B3LYP-D4 in C-PCM water, in PySCF, 3 runs (3 to 11 atoms): 5 to 342 s each on 4 vCPUs (AMD EPYC).", "def2-TZVPD single points in PySCF, in four functionals in SMD water, and in ωB97M-V also in C-PCM and a vacuum, 10 runs (3 to 18 atoms): 11 to 895 s each on 4 vCPUs (AMD EPYC, Intel Xeon).", "vibrations by B3LYP-D4 in C-PCM water, in PySCF, 4 runs (14 to 18 atoms): 214 to 344 s each on 16 vCPUs (AMD EPYC).", "a search of outer waters by a learned potential (OrbMol-v2, with a cheap continuum), 9 runs (46 to 54 atoms): 547 to 1,175 s each on 32 vCPUs (AMD EPYC, Intel Xeon).", "relaxation with outer waters by B3LYP-D4 in C-PCM water, in PySCF, 15 runs (46 to 54 atoms): 357 to 3,834 s each on 16 vCPUs (AMD EPYC, Intel Xeon).", "a search of outer waters by a learned potential (OrbMol-v2, with a cheap continuum), with a closed-shell stand-in for the centre, 6 runs (47 to 54 atoms): 567 to 1,379 s each on 32 vCPUs (AMD EPYC, Intel Xeon).", "def2-TZVPD single points in PySCF, in three functionals in SMD water, 8 runs (46 to 51 atoms): 569 to 1,786 s each on 16 vCPUs (AMD EPYC, Intel Xeon).", "vibrations with outer waters by B3LYP-D4 in C-PCM water, in PySCF, 10 runs (46 to 54 atoms): 1,447 to 3,425 s each on 32 vCPUs (AMD EPYC, Intel Xeon).", "def2-TZVPD single points in PySCF, in three functionals in SMD water (54 atoms): 947 s on 32 vCPUs (Intel Xeon)."]}